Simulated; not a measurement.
{"formula": "SrMnSbO6", "space_group": "P312", "property": "band gap", "method": {"name": "HSE06, without phonons or spin–orbit coupling", "program": "The DFT code, with its own PAW data", "known_error": "In our tests on 44 magnetic insulators of 3d metals, HSE06 missed the measured gap, mostly an edge of absorption, by 0.7 eV on average, and was usually too wide."}, "notes": ["HSE06 can hold up moments and open a false gap in a compound that is really a metal, as many with one d electron or a mixed valence are.", "HSE06 with spin–orbit coupling isn't set up here for magnets.", "Spin–orbit coupling, which is left out, may change this gap.", "The remaining notes are on the crystal's structure and ground state.", "r²SCAN+U can choose the wrong magnetic order, or give one to a crystal that really has none."], "caution": "Some of these results are doubtful; see the notes after them.", "structure": {"cell": {"a": 5.119, "c": 5.425}, "sites": [["Sr", "1a", 0, 0, 0], ["Mn", "1d", "1/3", "2/3", 0.5], ["Sb", "1f", "2/3", "1/3", 0.5], ["O", "6l", 0.0135, 0.3863, 0.2999]], "relaxed_in": "r²SCAN+U (U = 1.7 eV on Mn)", "starting_structure": "a calculated one from the Alexandria database"}, "values": {"band_gap_eV": 0.54, "gap_type": null, "least_direct_gap_eV": null, "band_gap_with_spin_orbit_eV": null, "sizes_of_the_largest_moments_within_atomic_spheres_μB": {"Mn": 2.61, "O": 0.46}}, "ground_state": {"method": "r²SCAN+U", "program": "dft", "energy_above_hull_meV_per_atom": 128, "band_gap_eV": 0.0, "band_gap_with_spin_orbit_eV": 0.0, "magnetic_order": "ferromagnetic"}, "notes_on_the_results": {"notes": ["By itself the majority spin has a gap of 0.54 eV, and the minority spin one of 4.32.", "The band edges were sought over the whole zone, but the least direct gap wasn't.", "HSE06's state is the lowest that the DFT code found in a search among other orbitals, spin states and valences, in the ground state's cell and magnetic order.", "It lies 3.6 meV per atom below the state that HSE06 reaches without a search, which has no gap.", "Atoms of O whose moments are alike in size in r²SCAN+U, at about 0.13 μB, have from 0.03 to 0.46 μB in it.", "Its electrons have less symmetry than the structure, which wasn't relaxed in that state.", "A distortion would probably widen the gap.", "The search can miss a lower state, and doesn't try orders of the charges or orbitals that need a larger cell.", "The gap is from a k-mesh of 135 points, and changes by under 1% on one of 336.", "HSE06's run for the gap ends with other moments than the ground state's: the moment on one O goes from 0.13 to 0.46 μB and some moments are opposed to the others.", "The structure was relaxed as a metal's, since r²SCAN+U leaves it no gap.", "The remaining notes are on the crystal's structure and ground state.", "The Mn ions lie on a symmetry axis and, by a rough count from the net moment, may have their d level partly filled. Uniform strains that split it led to no clearly lower state, but no run started from a Jahn–Teller distortion that alternates from ion to ion. So r²SCAN+U could have missed a gap that needs such a distortion, or an order of the orbitals or charges.", "The crystal comes out as a metal with its U, which suits insulators: a U favours moments, and an order of charges or orbitals that would open a gap can be missed."]}, "run_times": {"this_property": ["HSE06 single point (9 atoms, 135 k-points, spin-polarised): 47 s on 16 vCPUs (Intel Xeon).", "HSE06 search for a lower state of the electrons (9 atoms, 135 k-points, spin-polarised): 16 min on 16 vCPUs (Intel Xeon).", "HSE06 single point with a search for the band edges (9 atoms, 135 k-points, spin-polarised): 79 s on 16 vCPUs (Intel Xeon).", "HSE06 single point with a search for the band edges, on a denser k-mesh (9 atoms, 336 k-points, spin-polarised): 3.8 min on 16 vCPUs (Intel Xeon).", "Together these used 5.8 vCPU-hours."]}}